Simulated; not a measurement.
{"formula": "AgIn5Se8", "space_group": "P-42m", "property": "Seebeck coefficient against doping and temperature", "of": {"carriers": "electrons"}, "method": {"name": "Boltzmann equation at a constant relaxation time, on r²SCAN's bands with spin–orbit coupling and without rVV10", "program": "The DFT code and BoltzTraP2 26.3.1", "known_error": "In our tests on 18 doped crystals with gaps under 1 eV in r²SCAN, it missed 76 measured coefficients by 24 μV/K in the median, and nine in ten by under 100. Our checks add no k-points between the lines that a note describes, so a value can occasionally be off by several times what they show, above all where many bands cross near an edge, as in a supercell."}, "notes": ["Each mass is that of one parabolic band with as many electrons and the same conductivity or Seebeck coefficient. Those are of the electrons alone, and count the undoped crystal's own among them.", "The values without an axis are for grains of all orientations side by side.", "While one sign of carrier conducts, the coefficient depends on how the relaxation time changes with energy, and not on its length. The second set of values has scattering in proportion to the density of states, which in doped crystals missed measurements by more, nearly always falling short, and sometimes had the wrong sign.", "The highest power factor is sought among the dopings of 10¹⁷ to 10²¹ per cm³ that give the coefficient the carriers' own sign, and leave the Fermi level within 0.5 eV of the gap.", "Doping only moves the Fermi level in the static crystal's bands, which is crude at 10²¹ per cm³. Phonon drag and polarons are left out, and whether the crystal can be so doped or so heated isn't calculated.", "The remaining notes are on the crystal's structure and ground state.", "A real form can lie above another if it is made at high pressure or temperature. DFT can also misrank two forms, as r²SCAN puts rutile above anatase, and hcp Co above bcc.", "r²SCAN+rVV10 puts Cu's and Ag's filled d levels too high, so such a compound's gap is typically 0.6 to 1.1 eV too narrow, and can close."], "caution": "Some of these results are doubtful; see the notes after them.", "structure": {"cell": {"a": 5.799, "c": 11.761}, "sites": [["Ag", "1a", 0, 0, 0], ["In", "1b", 0.5, 0.5, 0.5], ["In", "4m", 0, 0.5, 0.2453], ["Se", "4n", 0.225, 0.225, 0.3883], ["Se", "4n", 0.2754, 0.2754, 0.8836]], "relaxed_in": "r²SCAN+rVV10", "starting_structure": "a measured one from the Crystallography Open Database"}, "values": {"net_doping_per_cm3": [1e+18, 1e+19, 1e+20, 1e+21], "seebeck_coefficient_microvolt_per_K": {"300 K": [-238, -86, -25, null], "600 K": [-330, -154, -51, null], "900 K": [-290, -203, -78, null]}, "seebeck_coefficient_with_scattering_by_density_of_states_microvolt_per_K": {"300 K": [-187, -47, -3, null], "600 K": [-270, -97, -8, null], "900 K": [-275, -138, -17, null]}, "seebeck_coefficient_by_axis_microvolt_per_K": {"a": {"300 K": [-238, -86, -26, null], "600 K": [-329, -154, -52, null], "900 K": [-270, -203, -79, null]}, "c": {"300 K": [-238, -86, -25, null], "600 K": [-331, -154, -50, null], "900 K": [-340, -204, -74, null]}}, "conductivity_over_relaxation_time_1e18_per_ohm_m_s": {"300 K": [0.2, 1.7, 11, null], "600 K": [0.17, 1.6, 11, null], "900 K": [0.28, 1.5, 10, null]}, "conductivity_over_relaxation_time_by_axis_1e18_per_ohm_m_s": {"a": {"300 K": [0.2, 1.8, 11, null], "600 K": [0.18, 1.7, 11, null], "900 K": [0.3, 1.5, 11, null]}, "c": {"300 K": [0.18, 1.6, 10, null], "600 K": [0.16, 1.5, 9.7, null], "900 K": [0.25, 1.3, 9.3, null]}}, "undoped_seebeck_coefficient_microvolt_per_K": {"600 K": -401, "900 K": -262}, "undoped_seebeck_coefficient_with_scattering_by_density_of_states_microvolt_per_K": {"600 K": -488, "900 K": -309}, "undoped_seebeck_coefficient_by_axis_microvolt_per_K": {"a": {"600 K": -348, "900 K": -222}, "c": {"600 K": -543, "900 K": -370}}, "undoped_conductivity_over_relaxation_time_1e18_per_ohm_m_s": {"600 K": 0.015, "900 K": 0.2}, "undoped_conductivity_over_relaxation_time_by_axis_1e18_per_ohm_m_s": {"a": {"600 K": 0.016, "900 K": 0.22}, "c": {"600 K": 0.012, "900 K": 0.17}}, "undoped_carriers_of_each_sign_per_cm3": {"600 K": 7.6e+16, "900 K": 1.2e+18}, "fermi_level_above_the_conduction_band_bottom_eV": {"300 K": [0.0, 0.11, 0.42, null], "600 K": [-0.06, 0.09, 0.41, null], "900 K": [-0.11, 0.05, 0.39, null]}, "conductivity_mass_in_electron_masses": {"300 K": [0.14, 0.16, 0.26, null], "600 K": [0.16, 0.18, 0.26, null], "900 K": [0.18, 0.19, 0.27, null]}, "seebeck_mass_in_electron_masses": {"300 K": [0.13, 0.14, 0.18, null], "600 K": [0.14, 0.15, 0.19, null], "900 K": [0.15, 0.16, 0.19, null]}, "highest_power_factor_over_relaxation_time_1e10_W_per_m_K2_s": {"300 K": 1.4, "600 K": 3.8, "900 K": 6.9}, "doping_at_that_power_factor_per_cm3": {"300 K": 4e+18, "600 K": 1e+19, "900 K": 3e+19}, "seebeck_coefficient_at_that_power_factor_microvolt_per_K": {"300 K": -137, "600 K": -134, "900 K": -132}, "gap_of_these_bands_eV": 0.67}, "ground_state": {"method": "r²SCAN+rVV10", "program": "dft", "energy_above_hull_meV_per_atom": 6, "magnetic_order": "none"}, "notes_on_the_results": {"notes": ["The undoped crystal's own electrons and holes change the coefficient by 10 μV/K or more up to 10¹⁸ per cm³ at 900 K, and the second set's often at heavier doping and lower temperature too. Those values hang on the gap, and on giving electrons and holes the same relaxation time. r²SCAN usually makes a gap too narrow. HSE06 gives these bands a gap of 1.18 eV.", "The bands have a gap of 0.67 eV, against a gap of 0.67 eV without spin–orbit coupling.", "Within 0.3 eV of their bottom, the conduction bands have minima at Γ (one valley).", "The sums count the calculated bands' states within 1.2 eV of the band edges, with BoltzTraP2's limit on the Fermi function's argument (fd._FD_XMAX) set to 60. For the second set, our script finds the mean squared velocity at each energy in bins of 0.005 meV, on up to eight randomly shifted k-meshes.", "BoltzTraP2 interpolated the bands from 609 k-points that symmetry leaves distinct, and misses further points near the edges by about 1 meV. The crystal's lattice planes lie up to 11.8 Å apart, so each k-point near a band edge was put on a line of 16 across the zone, at right angles to those planes. As a check, the sums were repeated with lines of half as many, and with a Fourier series that is smoother from one line to the next, each time with other random shifts. That changes the given tables of Seebeck coefficients and conductivities by 1% or less, with a coefficient's size taken as at least 86 μV/K and at most 500.", "The undoped values hang on the gap, and the coefficient above all on the assumption that electrons and holes have the same relaxation time. At 600 K they hold only for a perfect crystal, since a real one's defects can outnumber so few carriers. At 300 K so few carriers cross the gap that they aren't given.", "A null Seebeck coefficient at one doping is where the Fermi level would lie over 0.5 eV beyond the gap, which wasn't calculated.", "The remaining notes are on the crystal's structure and ground state.", "The crystal lies 6 meV per atom above another structure of this formula, one built by analogy with a form of AgIn₅S₈, in space group F-43m."]}, "run_times": {"this_property": ["r²SCAN single point, 2 runs (14 atoms): 17 s (32 k-points) and 29 s (100 k-points) on 4 vCPUs (AMD EPYC).", "r²SCAN single point with band energies (14 atoms, 64 k-points, bands at 59 k-points): 21 s on 16 vCPUs (AMD EPYC).", "r²SCAN single point with band energies (14 atoms, 64 k-points, bands at 14 k-points): 31 s on 4 vCPUs (AMD EPYC).", "r²SCAN+SOC single point with band energies, 4 runs (14 atoms, 75 k-points): from 30 s (bands at 12 k-points) to 2.0 min (bands at 121 k-points) on 16 vCPUs (AMD EPYC), summing to 4.6 min.", "r²SCAN+SOC single point with band energies, 3 runs (14 atoms, 75 k-points): from 2.1 min to 5.5 min (both of those: bands at 137 k-points) on 16 vCPUs (Intel Xeon), summing to 12 min.", "BoltzTraP2, band interpolation and Boltzmann transport, 3 runs (14 atoms, 14 bands): from 17 s (340 irreducible k-points) to 20 s (609 irreducible k-points) on 4 vCPUs (AMD EPYC), summing to 54 s.", "BoltzTraP2, band interpolation and search for valleys (14 atoms, 14 bands, 203 irreducible k-points): 6 s on 4 vCPUs (AMD EPYC).", "Together these used 4.8 vCPU-hours."]}}